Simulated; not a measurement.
{"formula": "SnIr3Te5", "space_group": "P2/m", "property": "plasma frequency and Fermi velocity", "method": {"name": "r²SCAN", "program": "The DFT code and BoltzTraP2 26.3.1", "known_error": "In our tests on 28 metals, its plasma frequencies missed the measured ones by 13% in the median and were mostly too high, most of all in the magnets Fe and FeSn, at 1.7 and 2.6 times the measured."}, "notes": ["BoltzTraP2 interpolated the bands from 2592 irreducible k-points. The sums over the Fermi surface are at 300 K, without spin–orbit coupling. The plasma frequency is Drude's, unscreened. All electrons are taken to have one mean free path λ, which isn't calculated. Correlations that make electrons heavier are left out."], "values": {"plasma_frequency_eV": 2.08, "rms_fermi_velocity_1e5_m_per_s": 3.14, "resistivity_times_mean_free_path_1e-16_ohm_m2": 38.1, "lowest_plasma_frequency_eV": 1.67, "highest_plasma_frequency_eV": 2.3, "resistivity_times_mean_free_path_along_best_axis_1e-16_ohm_m2": 31.4, "resistivity_times_mean_free_path_along_worst_axis_1e-16_ohm_m2": 53.9}, "structure": {"cell": {"a": 6.453, "b": 4.08, "c": 16.243, "beta": 91.05}, "sites": [["Sn", "2m", 0.3557, 0, 0.2567], ["Ir", "1a", 0, 0, 0], ["Ir", "1h", 0.5, 0.5, 0.5], ["Ir", "2m", 0.0071, 0, 0.663], ["Ir", "2n", 0.4981, 0.5, 0.1655], ["Te", "2m", 0.367, 0, 0.9266], ["Te", "2m", 0.3813, 0, 0.5953], ["Te", "2n", 0.1307, 0.5, 0.0947], ["Te", "2n", 0.1318, 0.5, 0.4257], ["Te", "2n", 0.1409, 0.5, 0.7564]], "relaxed_in": "r²SCAN", "starting_structure": "a calculated one from the Alexandria database"}, "ground_state": {"method": "r²SCAN", "program": "dft", "energy_above_hull_meV_per_atom": 12, "magnetic_order": "none"}, "notes_on_the_results": {"notes": ["The plasma frequency is 2.30 eV along b, 2.20 at 16° from [101] and 1.67 at 30° from [10−1], with a root mean square of 2.08. On their own k-mesh, these sums have 0.40 states per eV and atom at the Fermi level.", "The resistivity times λ is 31.4 × 10⁻¹⁶ Ω m² along b, 35.2 at 15° from [101] and 53.9 at 32° from [10−1], with a harmonic mean of 38.1."]}, "run_times": {"this_property": ["r²SCAN single point with band energies, 12 runs (18 atoms, 100 k-points): from 31 s (bands at 50 k-points) to 2.9 min (bands at 864 k-points) on 16 vCPUs (Intel Xeon), summing to 22 min.", "BoltzTraP2, band interpolation and Boltzmann transport, 5 runs (18 atoms, 8 bands): from 4 s (50 irreducible k-points) to 50 s (2,592 irreducible k-points) on 4 vCPUs (AMD EPYC), summing to 68 s.", "Together these used 5.8 vCPU-hours."]}}